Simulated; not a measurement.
{"formula": "Sc3Mg2", "space_group": "P4/mmm", "property": "relaxed structure and formation energy", "method": {"name": "r²SCAN", "program": "dft", "known_error": "On alloys and other crystals with few anions or none in our tests, it missed measured formation enthalpies by 0.05 eV per atom and volumes by 1.5% on average. Its competing phases and elements may have used any of our builds. Put on one zero, their energies agreed within 0.13 meV per atom in nine of ten, but about one magnetic run in fifty ended in another state."}, "notes": ["The hull is built from a list of measured and predicted phases of these elements, in the same method. Most of those were relaxed by a learned potential and then loosely by DFT, which in a few left the potential's cell as it was.", "In our tests the cohesive energies of 22 transition metals missed by 0.4 eV per atom on average, and a compound carries its elements' errors in proportion.", "The states at the Fermi level are averaged over about 0.1 eV.", "A label such as Sc1 counts that element's sites, in the structure's order.", "The formation energy is relative to hcp Sc (ferromagnetic in r²SCAN, unlike the real metal; the moments lower that metal by about 40 meV per Sc atom) and hcp Mg.", "r²SCAN can give a metal moments that are too large, or that the real one lacks, and can choose the wrong order."], "caution": "Some of these results are doubtful; see the notes after them.", "values": {"formation_energy_eV_per_atom": -0.021, "energy_above_hull_meV_per_atom": 12, "cohesive_energy_eV_per_atom": 3.12, "band_gap_eV": 0.0, "states_at_fermi_level_per_eV_per_atom": 0.9, "unenhanced_sommerfeld_coefficient_mJ_per_K2_per_mol_of_atoms": 2.13, "density_g_per_cm3": 2.57, "volume_Å3_per_atom": 23.68, "magnetic_order": "antiferromagnetic", "kind_of_order_is_decided_in_this_method": true, "net_moment_μB_per_formula_unit": 0.0, "dimensions_of_bonding": 3, "is_polar": false, "nearest_neighbours_Å": {"Sc–Mg": 3.11, "Sc–Sc": 3.21}, "neighbours": {"Sc1": "8 Mg at 3.11 Å and 6 Sc (4 at 3.55 and 2 at 3.68 Å)", "Sc2": "12 Sc (8 at 3.21 and 4 at 3.55 Å)", "Sc3": "8 Mg (4 at 3.11 and 4 at 3.12 Å) and 6 Sc (4 at 3.55, 1 at 3.68 and 1 at 3.73 Å)", "Sc4": "4 Mg at 3.13 Å and 8 Sc (4 at 3.21 and 4 at 3.55 Å)", "Mg1": "8 Sc at 3.11 Å and 4 Mg at 3.55 Å", "Mg2": "8 Sc (4 at 3.12 and 4 at 3.13 Å) and 4 Mg at 3.55 Å"}, "lowest_mixture_of_other_formulas": [{"formula": "Sc4Mg3", "space_group": "I4/mmm", "share_of_atoms": 0.933, "formation_energy_eV_per_atom": -0.036, "structure_is_from": "Alexandria"}, {"formula": "Sc", "share_of_atoms": 0.067}], "energy_above_that_mixture_meV_per_atom": 12}, "structure": {"cell": {"a": 3.55, "c": 18.798}, "sites": [["Sc", "1a", 0, 0, 0], ["Sc", "1d", 0.5, 0.5, 0.5], ["Sc", "2g", 0, 0, 0.1955], ["Sc", "2g", 0, 0, 0.3938], ["Mg", "2h", 0.5, 0.5, 0.0978], ["Mg", "2h", 0.5, 0.5, 0.2944]], "relaxed_in": "r²SCAN", "before_relaxation": {"source": "a calculated one from the Alexandria database", "space_group": "P4/mmm", "cell": {"a": 3.341, "c": 21.147}, "sites": [["Sc", "1a", 0, 0, 0], ["Sc", "1d", 0.5, 0.5, 0.5], ["Sc", "2g", 0, 0, 0.1946], ["Sc", "2g", 0, 0, 0.3961], ["Mg", "2h", 0.5, 0.5, 0.0973], ["Mg", "2h", 0.5, 0.5, 0.294]]}}, "notes_on_the_results": {"notes": ["DFT reaches this structure both by itself and after a learned potential has taken the relaxation's first steps. No distortion of lower symmetry was looked for, except any that an order of spins or orbitals brings, so the crystal may be unstable against one.", "Another structure of this formula, one from Alexandria in space group P4/mmm too, lies 5 meV per atom above the crystal, which counts as a tie, and has nearly the same volume.", "Against the structure on which the magnetic orders were first compared, the lowest one's relaxation strains the crystal by up to 2.5% and shifts atoms by up to 0.07 Å."]}, "run_times": {"relaxation_and_ground_state": ["The learned potential PET-MAD, first guess at the structure, which DFT may not use (10 atoms): 16 s on 4 vCPUs (AMD EPYC).", "r²SCAN single point, 13 runs (10 atoms): from 14 s (196 k-points, light settings) to 60 s (242 k-points, spin-polarised, light settings) on 4 vCPUs (AMD EPYC), summing to 8.8 min.", "r²SCAN single point, 7 runs (spin-polarised): from 16 s (10 atoms, 392 k-points) to 67 s (20 atoms, 100 k-points, light settings) on 16 vCPUs (AMD EPYC), summing to 3.6 min.", "r²SCAN relaxation, 4 runs (10 atoms, 162 k-points, spin-polarised): from 12 s (2 steps) to 36 s (6 steps) on 16 vCPUs (AMD EPYC), summing to 1.8 min.", "r²SCAN relaxation, 2 runs (10 atoms, 64 k-points, spin-polarised): 21 s (2 steps) and 80 s (7 steps) on 4 vCPUs (AMD EPYC).", "r²SCAN single point, 6 runs (20 atoms, spin-polarised, light settings): from 47 s to 2.1 min (both of those: 98 k-points) on 16 vCPUs (AMD EPYC), summing to 6.5 min.", "r²SCAN single point with band energies (10 atoms, 392 k-points, bands at 124 k-points, spin-polarised): 31 s on 16 vCPUs (AMD EPYC).", "Together these used 4.0 vCPU-hours."]}}